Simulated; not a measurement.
{"formula": "Sr2Pt2Si", "space_group": "C2/c", "property": "electric field gradients and quadrupole couplings", "method": {"name": "r²SCAN", "program": "dft", "known_error": "These runs use's own PAW data, which differ from the ground state's."}, "notes": ["The gradients are for atoms at rest. Vzz is the tensor's principal value of largest size. A coupling is the size of eQVzz/h, for the isotope's tabulated quadrupole moment Q (Stone, IAEA, INDC(NDS)-0833, 2021).", "Spin–orbit coupling is left out, which can move the gradients at and beside Pt. In our tests it moved some heavy elements' by next to nothing, and Bi's in Bi₂Se₃ by over half.", "We haven't compared a gradient at Pt with measurement, so the known error doesn't cover it."], "caution": "Some of these results are doubtful; see the notes after them.", "structure": {"cell": {"a": 9.819, "b": 5.995, "c": 7.976, "beta": 100.89}, "sites": [["Sr", "8f", 0.1539, 0.1202, 0.152], ["Pt", "8f", 0.1209, 0.3708, 0.5051], ["Si", "4e", 0, 0.5825, 0.25]], "relaxed_in": "r²SCAN", "starting_structure": "a calculated one from the Alexandria database"}, "values": {"sites": {"Sr": {"Vzz_1e21_V_per_m2": 9.33, "asymmetry": 0.88, "isotope": "87Sr", "quadrupole_coupling_size_MHz": 68.8, "highest_NQR_line_MHz": 10.7}, "Pt": {"Vzz_1e21_V_per_m2": 38.8, "asymmetry": 0.41, "Vzz_axis": "at 88° to its shortest bond (to Si)"}, "Si": {"Vzz_1e21_V_per_m2": -1.58, "asymmetry": 0.17}}}, "ground_state": {"method": "r²SCAN", "program": "dft", "energy_above_hull_meV_per_atom": 62, "magnetic_order": "none"}, "notes_on_the_results": {"notes": ["By Löwdin's projections in the DFT code, Pt's d orbitals hold 9.04 electrons, and dxy + dx²−y² − (dxz + dyz)/2 − dz² is −0.17, with z along the axis of Vzz. These counts move charge from anions to cations, so they compare only between sites with like neighbours, and to about 0.03 electron. A positive imbalance makes Vzz more positive, but uneven p orbitals, which aren't counted, often outweigh it.", "The gradient at Pt is what is left of large parts that cancel.", "At Sr and Si, a coarser mesh of k-points may change the gradient by up to a quarter, or by 0.04 × 10²¹ V/m² where it is small.", "Where the asymmetry is near 1, Vzz's sign and axis say little."]}, "run_times": {"this_property": ["r²SCAN single point with electric field gradients (10 atoms, 1,764 k-points): 86 s on 16 vCPUs (Intel Xeon).", "r²SCAN single point with electric field gradients on a coarser k-mesh as a check (10 atoms, 784 k-points): 97 s on 4 vCPUs (Intel Xeon).", "r²SCAN single point (10 atoms, 405 k-points): 14 s on 16 vCPUs (AMD EPYC).", "Together these used 33 vCPU-minutes."]}}